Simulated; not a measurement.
{"formula": "CoRhF6", "space_group": "C2", "property": "magnetocrystalline anisotropy and orbital moments", "method": {"name": "r²SCAN with spin–orbit coupling, by second variation with a local stand-in for r²SCAN's exchange–correlation kernel in the spins' response", "program": "dft", "known_error": "On insulators with first-row d³ or high-spin d⁵ ions in our tests, it missed the measured anisotropy by up to 0.35 meV per magnetic atom."}, "notes": ["These values belong to the calculated collinear order, which may well not be the real one, and another order would have others.", "The finest k-mesh has 1,728 points, with 110 empty bands and a smearing of 0.1 eV.", "An element's sites are numbered as they come in the structure.", "The remaining notes are on the crystal's structure and ground state.", "The crystal's structure is within 0.1 Å of space group P312.", "r²SCAN+U can choose the wrong magnetic order, or give one to a crystal that really has none.", "With a U, an order of the d orbitals can distort a crystal far more than it really does."], "caution": "Some of these results are doubtful; see the notes after them.", "values": {"anisotropy_constant_MJ_per_m3": null}, "structure": {"cell": {"a": 4.835, "b": 8.394, "c": 4.635, "beta": 90.15}, "sites": [["Co", "2a", 0, 0, 0], ["Rh", "2b", 0, 0.6669, 0.5], ["F", "4c", 0.1551, 0.829, 0.2585], ["F", "4c", 0.1587, 0.508, 0.2545], ["F", "4c", 0.1741, 0.167, 0.2508]], "relaxed_in": "r²SCAN+U (U = 2.3 eV on Co)", "starting_structure": "a calculated one from the Alexandria database"}, "ground_state": {"method": "r²SCAN+U", "program": "dft", "energy_above_hull_meV_per_atom": 10, "magnetic_order": "ferromagnetic"}, "notes_on_the_results": {"notes": ["None of the figures below is given as a value, since r²SCAN loses the gap that the crystal has in its ground state.", "Spin–orbit coupling is added to the collinear state by second variation. In r²SCAN the spin moments within atomic spheres are Co 2.85, Rh 0.38, F1 0.09, F3 0.07, F2 0.09 μB. This calculation leaves out the U, so its moments and gap differ from the ground state's. The net spin moment gives μ₀M = 0.50 T. The magnetic atoms are taken to be those of Co and Rh.", "The easiest direction comes out as b. Spins along [1 0 −0.58] cost 0.52 meV per magnetic atom more, and along [0.53 0 1], the hardest, 0.62. The barrier between the first two is K = 1.78 MJ/m³, to within about 0.66 from the k-points and their smearing.", "Orbital moments within atomic spheres, in second variation, with the spins along b and then along [1 0 −0.58], and positive where parallel to the atom's spin: Co 0.091 and 0.093; Rh 0.138 and 0.121; F1 0.009 and 0.005; F3 0.002 and 0.003; F2 0.006 and 0.009 μB.", "The remaining notes are on the crystal's structure and ground state.", "The crystal's relaxation began in space group P312 with 8 atoms in the primitive cell, and didn't keep that symmetry.", "Another structure of this formula, one built by analogy with a form of NiRhF₆, in space group P-1, lies 8 meV per atom below the crystal.", "The crystal has moments on Rh, which has no U, and in our tests on such compounds so narrow a gap in r²SCAN+U was typically a seventh of HSE06's.", "The ground state leaves out spin–orbit coupling, which is strong on Rh, and can change or remove the moments, and with them the order and any gap."]}, "run_times": {"this_property": ["r²SCAN single point with force-theorem magnetic anisotropy, 3 runs (16 atoms, spin-polarised): from 95 s (72 k-points) to 16 min (216 k-points, 1,728-point k-mesh for the non-self-consistent bands) on 16 vCPUs, summing to 20 min.", "pymatgen, Ewald sums of magnetic dipoles: 1 s on 4 vCPUs (Intel Xeon).", "Together these used 5.2 vCPU-hours."]}}